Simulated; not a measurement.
{"formula": "NH4CaCl3", "space_group": "Pmc2_1", "property": "elastic stiffness", "method": {"name": "r²SCAN, from the stresses under strains of about 1% with the atoms relaxed, at 0 K", "program": "dft", "known_error": "In our tests of r²SCAN on semiconductors and insulators without moments, the bulk modulus was typically 6% from the measured one (167 crystals), and the shear modulus 4%, mostly too high (57)."}, "notes": ["The constants are the independent ones, in Voigt's notation, with x along a and y in the plane of a and b.", "The first three moduli are a polycrystal's, as Hill's means of Reuss's and Voigt's bounds, and they give the sound speeds and the Debye temperature. The hydrostatic bulk modulus is a single crystal's, in the limit of zero pressure. The minimum conductivity is Cahill's estimate of what vibrations alone would carry in the same solid fully disordered, at high temperature, and isn't the crystal's.", "An elastically stable crystal can still have unstable vibrations.", "The remaining notes are on the crystal's structure and ground state.", "The gap in r²SCAN is typically 20 to 30% too narrow, by our tests."], "structure": {"cell": {"a": 5.451, "b": 7.391, "c": 7.371}, "sites": [["Ca", "2a", 0, 0.2504, 0], ["N", "2b", 0.5, 0.2745, 0.4932], ["H", "2b", 0.5, 0.2578, 0.3549], ["H", "2b", 0.5, 0.4111, 0.5185], ["H", "4c", 0.3444, 0.217, 0.5473], ["Cl", "2a", 0, 0.0764, 0.6729], ["Cl", "2a", 0, 0.4381, 0.3125], ["Cl", "2b", 0.5, 0.258, 0.021]], "relaxed_in": "r²SCAN", "starting_structure": "a calculated one from the Alexandria database"}, "values": {"bulk_modulus_GPa": 27.7, "shear_modulus_GPa": 13.5, "young_modulus_GPa": 34.7, "poisson_ratio": 0.29, "elastically_stable": true, "elastic_constants_GPa": {"C11": 65.0, "C12": 16.0, "C13": 15.9, "C22": 38.6, "C23": 22.4, "C33": 40.3, "C44": 18.5, "C55": 11.5, "C66": 11.2}, "density_g_per_cm3": 1.84, "hydrostatic_bulk_modulus_GPa": 27.4, "bulk_modulus_bounds_GPa": [27.4, 28.1], "shear_modulus_bounds_GPa": [12.7, 14.2], "universal_anisotropy_index": 0.63, "bulk_over_shear_modulus": 2.06, "young_moduli_along_x_y_z_GPa": [56.8, 25.3, 26.6], "linear_compressibilities_along_x_y_z_per_TPa": [8.52, 14.7, 13.3], "longitudinal_sound_speed_km_per_s": 4.98, "transverse_sound_speed_km_per_s": 2.7, "mean_sound_speed_km_per_s": 3.02, "debye_temperature_K": 353, "minimum_lattice_thermal_conductivity_W_per_m_K": 0.89}, "ground_state": {"method": "r²SCAN", "program": "dft", "energy_above_hull_meV_per_atom": 0, "magnetic_order": "none"}, "run_times": {"this_property": ["r²SCAN relaxation in a fixed cell for the elastic constants, 7 runs (18 atoms, 72 k-points): from 15 s (1 step) to 61 s (5 steps) on 4 vCPUs, summing to 4.2 min."]}}